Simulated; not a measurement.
{"formula": "Li2EuSi", "space_group": "Pmmn", "property": "magnetic ground state among collinear orders", "method": {"name": "r²SCAN", "program": "dft", "known_error": "On compounds whose moments are Eu's in our tests, it told rightly whether a magnet has a net moment or is an antiferromagnet in 40 of 65, gave a net moment to 25 of the 51 antiferromagnets, and gave moments to all 6 that have no magnetic order. Its competing phases and elements may have used any of our builds. Put on one zero, their energies agreed within 0.13 meV per atom in nine of ten, but about one magnetic run in fifty ended in another state."}, "notes": ["The moments are spins alone, and a site's is that within a sphere whose radius is about 0.4 of its atom's shortest bond.", "The polarisation is averaged over about 0.1 eV.", "Eu's filled 4f levels lie too high, and can add states of one spin at the Fermi level, so the polarisation may be far too large.", "r²SCAN puts Eu's filled 4f levels too high, which narrows the gap of a compound of divalent Eu or closes it, and its volume can be 5% too small.", "r²SCAN can choose the wrong magnetic order in a metal."], "caution": "Some of these results are doubtful; see the notes after them.", "structure": {"origin_choice": 2, "cell": {"a": 4.586, "b": 5.906, "c": 6.422}, "sites": [["Li", "4e", 0.25, 0.0275, 0.0978], ["Eu", "2a", 0.25, 0.25, 0.5727], ["Si", "2b", 0.25, 0.75, 0.7683]], "relaxed_in": "r²SCAN", "starting_structure": "a calculated one from the Alexandria database"}, "values": {"magnetic_order": "ferromagnetic", "kind_of_order_is_decided_in_this_method": true, "net_moment_μB_per_formula_unit": 7.01, "magnetisation_T": 0.94, "site_moments_μB": {"Eu": 6.83, "Si": -0.1}, "spin_polarisation_at_fermi_level_percent": 92, "list_of_orders": [{"order": "parallel spins", "energy_meV_per_magnetic_atom": 0}, {"order": "spins opposed in 1/4 of the Eu–Eu pairs at 3.85 Å, half at 4.59 Å and none at 6.42 Å", "energy_meV_per_magnetic_atom": 12.1}, {"order": "spins opposed in none of the Eu–Eu pairs at 3.85 Å, none at 4.59 Å and all at 6.42 Å", "energy_meV_per_magnetic_atom": 12.1}, {"order": "spins opposed in half of the Eu–Eu pairs at 3.85 Å, none at 4.59 Å and none at 6.42 Å", "energy_meV_per_magnetic_atom": 14.7}, {"order": "spins opposed in all of the Eu–Eu pairs at 3.85 Å, none at 4.59 Å and all at 6.42 Å", "energy_meV_per_magnetic_atom": 32}]}, "ground_state": {"method": "r²SCAN", "program": "dft", "energy_above_hull_meV_per_atom": 0}, "notes_on_the_results": {"notes": ["By their coarse meshes of k-points, the list's energies can be several meV off.", "Learned potentials relaxed some other structures of this formula and put them higher, and DFT didn't calculate them, so one may still be lower.", "This is the lowest state found from 11 collinear starts. The list's distances and energies, per Eu, are from rougher runs with fewer k-points, on the structure relaxed from parallel spins. With the full k-points, and relaxed only where that promised a gain, the best other state of short period (spins opposed in none of the pairs at 3.85 Å, none at 4.59 Å and all at 6.42 Å) lies 11.3 meV per Eu higher. An order that turns over less often, as with two layers up and two down, or unevenly, as with one spin in four, lies closer to parallel spins, at +9.2 meV per Eu with the full k-points, but isn't counted as the best other state. The list leaves out further states, from +24 up."]}}